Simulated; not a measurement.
{"formula": "KHSiO3", "space_group": "Cmce", "property": "elastic stiffness", "method": {"name": "r²SCAN, from the stresses under small strains with the atoms relaxed, at 0 K", "program": "dft", "known_error": "In our tests of r²SCAN on semiconductors and insulators without moments, the bulk modulus was typically 6% from the measured one (167 crystals), and the shear modulus 4%, mostly too high (57)."}, "notes": ["The remaining notes are on the crystal's structure and ground state.", "The gap in r²SCAN is typically 20 to 30% too narrow, by our tests."], "caution": "Some of these results are doubtful; see the notes after them.", "values": {"bulk_modulus_GPa": null, "shear_modulus_GPa": null, "young_modulus_GPa": null, "poisson_ratio": null, "elastically_stable": null, "elastic_constants_GPa": null, "density_g_per_cm3": 2.48}, "structure": {"cell": {"a": 11.537, "b": 9.622, "c": 11.221}, "sites": [["K", "8e", 0.25, 0.2378, 0.25], ["K", "8f", 0, 0.1806, 0.5424], ["H", "8c", 0.25, 0.25, 0], ["H", "8f", 0, 0.1659, 0.3092], ["Si", "8d", 0.1976, 0, 0], ["Si", "8f", 0, 0.0161, 0.8152], ["O", "8f", 0, 0.0606, 0.3149], ["O", "8f", 0, 0.1789, 0.8004], ["O", "16g", 0.1131, 0.0469, 0.1122], ["O", "16g", 0.2273, 0.1346, 0.5339]], "relaxed_in": "r²SCAN", "starting_structure": "a measured one from the Crystallography Open Database"}, "ground_state": {"method": "r²SCAN", "program": "dft", "energy_above_hull_meV_per_atom": 0, "magnetic_order": "none"}, "notes_on_the_results": {"notes": ["A strain of about 1% moves atoms by up to 0.15 Å, too far for the stresses to be taken as linear in it, so there are no reliable elastic constants. The crystal is very soft along that motion, or unstable. Atoms of the site O3, counting that element's sites in the structure's order, move furthest, one of them roughly along [101], under the strain ε₃ = −1%, ε₆ = +1.5% (x along a and y in the plane of a and b).", "A linear fit to the stresses all the same gives, in GPa, C₁₁ = 91.0, C₁₂ = 21.2, C₁₃ = 19.8, C₂₂ = 133, C₂₃ = 25.7, C₃₃ = 72.2, C₄₄ = 19.0, C₅₅ = 17.0, C₆₆ = −0.8 (atoms relaxed under strains of about 1%, x along a and y in the plane of a and b). By those the crystal would be mechanically unstable, but such a fit can't show that it is. These numbers may be far off, and don't count as results."]}, "run_times": {"this_property": ["r²SCAN relaxation in a fixed cell for the elastic constants, 6 runs (48 atoms, 32 k-points): from 28 s (6 steps) to 2.4 min (9 steps) on 16 vCPUs, summing to 5.4 min."]}}